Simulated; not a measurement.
{"formula": "Mg6NiIn2", "space_group": "P-62m", "property": "Bader charges", "method": {"name": "r²SCAN, with Bader's analysis of the density", "program": "our DFT code", "known_error": "In our tests on over 100 crystals, our DFT code's and VASP's mean charges of an element differed by 0.01 e in the median, and by about 0.3 e at most, in perchlorates, where our DFT code's match a calculation with all the electrons."}, "notes": ["A Bader charge is not an oxidation state: in a salt it's usually smaller, and in an alloy it also counts how the atoms share the space.", "Our own script averages the atoms' charges, and gives any maximum of the density on a bond between two like atoms of a non-metal or metalloid to those atoms.", "Electrons between the atoms, as in an electride, count as an atom's unless the density has a maximum there."], "values": {"mean_charges_e": {"Mg": 1.42, "Ni": -3.91, "In": -2.31}, "mean_basin_volumes_Å3": {"Mg": 8.0, "Ni": 45.2, "In": 46.1}}, "structure": {"cell": {"a": 8.002, "c": 3.343}, "sites": [["Mg", "3f", 0.3631, 0, 0], ["Mg", "3g", 0.7521, 0, 0.5], ["Ni", "1a", 0, 0, 0], ["In", "2d", "1/3", "2/3", 0.5]], "relaxed_in": "r²SCAN", "starting_structure": "a calculated one from the Alexandria database"}, "ground_state": {"method": "r²SCAN", "program": "our DFT code", "energy_above_hull_meV_per_atom": 6, "magnetic_order": "none"}, "run_times": {"this_property": ["Our DFT code, r²SCAN single point with Bader charges (9 atoms, 540 k-points): 34 s on 4 vCPUs (AMD EPYC)."]}}